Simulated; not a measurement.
{"formula": "LaZn2Sn2", "space_group": "I4/mmm", "property": "Bader charges", "method": {"name": "r²SCAN, with Bader's analysis of the density", "program": "our DFT code", "known_error": "In our tests on over 100 crystals, our DFT code's and VASP's mean charges of an element differed by 0.01 e in the median, and by about 0.3 e at most, in perchlorates, where our DFT code's match a calculation with all the electrons."}, "notes": ["A Bader charge is not an oxidation state: in a salt it's usually smaller, and in an alloy it also counts how the atoms share the space.", "Our own script averages the atoms' charges, and gives any maximum of the density on a bond between two like atoms of a non-metal or metalloid to those atoms.", "Electrons between the atoms, as in an electride, count as an atom's unless the density has a maximum there.", "The values leave out spin–orbit coupling."], "structure": {"cell": {"a": 4.468, "c": 11.963}, "sites": [["La", "2a", 0, 0, 0], ["Zn", "4d", 0, 0.5, 0.25], ["Sn", "4e", 0, 0, 0.3783]], "relaxed_in": "r²SCAN", "starting_structure": "a calculated one from the Alexandria database"}, "values": {"mean_charges_e": {"La": 1.44, "Zn": 0.0, "Sn": -0.71}, "mean_basin_volumes_Å3": {"La": 25.5, "Zn": 17.9, "Sn": 29.0}}, "ground_state": {"method": "r²SCAN", "program": "our DFT code", "energy_above_hull_meV_per_atom": 102, "magnetic_order": "none"}, "run_times": {"this_property": ["Our DFT code, r²SCAN single point with Bader charges (5 atoms, 800 k-points): 14 s on 4 vCPUs (AMD EPYC)."]}}